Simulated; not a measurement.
{"formula": "CaSn", "space_group": "Cmcm", "property": "plasma frequency and Fermi velocity", "method": {"name": "r²SCAN", "program": "The DFT code and BoltzTraP2 26.3.1", "known_error": "In our tests on 28 metals, its plasma frequencies missed the measured ones by 13% in the median and were mostly too high, most of all in the magnets Fe and FeSn, at 1.7 and 2.6 times the measured."}, "notes": ["BoltzTraP2 interpolated the bands from 392 irreducible k-points. The sums over the Fermi surface are at 300 K, without spin–orbit coupling. The plasma frequency is Drude's, unscreened. All electrons are taken to have one mean free path λ, which isn't calculated. Correlations that make electrons heavier are left out.", "The remaining notes are on the crystal's structure and ground state.", "A crystal with this formula and space group has been made, but this one began from another, predicted structure, and needn't have the same arrangement of atoms."], "caution": "The crystal's structure or ground state is in some doubt; see the notes after the results.", "values": {"plasma_frequency_eV": 2.36, "rms_fermi_velocity_1e5_m_per_s": 4.02, "resistivity_times_mean_free_path_1e-16_ohm_m2": 38.4, "lowest_plasma_frequency_eV": 1.93, "highest_plasma_frequency_eV": 2.83, "resistivity_times_mean_free_path_along_best_axis_1e-16_ohm_m2": 30.4, "resistivity_times_mean_free_path_along_worst_axis_1e-16_ohm_m2": 51.6}, "structure": {"cell": {"a": 4.823, "b": 14.325, "c": 7.018}, "sites": [["Ca", "4c", 0, 0.0403, 0.25], ["Ca", "4c", 0, 0.7777, 0.25], ["Sn", "8f", 0, 0.3978, 0.0425]], "relaxed_in": "r²SCAN", "starting_structure": "a calculated one from the Alexandria database"}, "ground_state": {"method": "r²SCAN", "program": "dft", "energy_above_hull_meV_per_atom": 10, "magnetic_order": "none"}, "notes_on_the_results": {"notes": ["The plasma frequency is 2.83 eV along a, 2.24 along c and 1.93 along b, with a root mean square of 2.36. On their own k-mesh, these sums have 0.40 states per eV and atom at the Fermi level.", "The resistivity times λ is 30.4 × 10⁻¹⁶ Ω m² along a, 38.6 along c and 51.6 along b, with a harmonic mean of 38.4.", "The remaining notes are on the crystal's structure and ground state.", "The crystal lies 10 meV per atom above another structure of this formula, one from the Materials Project in space group Cmcm too but with its atoms arranged differently."]}, "run_times": {"this_property": ["r²SCAN single point with band energies (8 atoms, 192 k-points, bands at 70 k-points): 22 s on 4 vCPUs (AMD EPYC).", "r²SCAN single point with band energies, 4 runs (8 atoms, 192 k-points): from 7 s (bands at 168 k-points) to 13 s (bands at 320 k-points) on 16 vCPUs (AMD EPYC), summing to 45 s.", "BoltzTraP2, band interpolation and Boltzmann transport, 3 runs (8 atoms, 6 bands): from 3 s (70 irreducible k-points) to 5 s (392 irreducible k-points) on 4 vCPUs (AMD EPYC), summing to 11 s.", "Together these used 14 vCPU-minutes."]}}